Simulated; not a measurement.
{"material": "amorphous SiO₂/largely crystalline HfO₂ with an oxide layer of Eu", "family": "dipole layers between amorphous silica and largely crystalline hafnia", "design": {"dopant": "Eu", "codopant": null, "share": 50}, "added_cations_1e14_per_cm2": {"Eu": 7.26}, "method": "Learned potentials made this structure. NEP89 quenched the two films, and PET-MAD relaxed them, and then, with every mass set to 25 u, melted the middle of the stack at 5000 K, held it at 3200 K for 4.5 ps, cooled it to 1400 K in 9 ps and then to 100 K, and relaxed it. r²SCAN in VASP at 420 eV (PAW, Γ point, dipole correction) then relaxed it for up to 12 steps, towards 0.12 eV/Å. Atoms tagged 0 stayed where the potentials put them, and those tagged 2 moved as one body. A threshold shift is the vacuum step of a blank, which is the same stack with a layer of HfO₂, less this stack's. The learned potential is poor for open 4f shells, so it melted Y in place of Eu, and only the DFT relaxation tells the two apart. There Eu is trivalent, with its 4f electrons held in the core, so their levels are left out of the gap. Our DFT code has no PAW file of Eu, Gd or Yb with 4f in the core, so VASP calculated these cells. The undoped ones are our DFT code's.", "check_against_measurements": "This method missed its check: for six elements, differences between mean shifts were 0.32 V off, where 0.25 was allowed and predicting no change gives 0.44. That supports a large change's direction, and not its size. The other quantities are unchecked. No measured shift was compared for Eu.", "limits": "There is no silicon channel, gate metal or fixed charge, and the layer was put at the interface by hand. The potentials have no explicit long-range electrostatics. PET-MAD's energies favour large dipoles more than r²SCAN's do, so it probably exaggerates differences between layers. The slab's free faces can set its gap. The melt's height is fixed by an assumed volume for each oxide, which the added thickness mostly repeats.", "note": "This is one small glass. Its step scatters from glass to glass by 0.6 to 1.2 V, depending on the layer, so only the mean of many is a prediction. A state's shares are of its weight inside VASP's PAW spheres, and another division would give other shares.", "zero_of_the_shifts": "The blank only adds HfO₂ to HfO₂, which should shift nothing, yet its vacuum step lies 0.26 ± 0.05 V from that of the stack with no layer, for an unknown cause. So the zero of these shifts is unsure by about that much, and those from the blank were mostly more negative than the measured ones.", "threshold_shift_of_all_cells_V": {"mean": -0.406, "standard_error": 0.071, "cells": 128, "mean_from_the_stack_with_no_layer": -0.141}, "r2SCAN": {"vacuum_step_hafnia_less_silica_eV": -1.956, "slab_gap_eV": 4.096, "highest_filled_state_shares": {"O": 0.91, "Si": 0.01, "Hf": 0.0, "Eu": 0.08}, "lowest_empty_state_shares": {"O": 0.14, "Si": 0.0, "Hf": 0.86, "Eu": 0.0}, "threshold_shift_V": 0.348, "largest_force_left_eV_per_angstrom": 0.078, "dopants": {"Eu": {"effective_coordination_number": 5.23, "oxygen_bond_angstrom": 2.298, "share_of_its_oxygens_on_Si": 0.35, "share_of_its_oxygens_on_Hf": 0.71}}, "Si_O_Si_bridges": 42, "oxygens_on_one_Si": 12, "O_O_bonds": 0}, "structure_from_the_learned_potentials": {"cell_angstrom": [10.5, 10.5, 29.0], "elements": "O O O Si O Si O Si O O O Si Si O Si O Si O O Si O O O Si Si O O O Si Si O Si O Si O Si O Si O Si O O Si O Si O O O O Si O O O O O O O O O O Si O Si O Si O O O O O Si O Hf Hf O Hf O O O O O O Hf O Hf Hf O Hf O Hf O O O O O Hf Hf Hf O O Hf O Hf O O O O Hf Hf O O O Hf O O O Hf O O Hf O O O Hf O O O O O O Hf O Hf O O O Hf O O Hf O O Hf O Eu Eu O O O O O O Eu Eu O Eu O O O O Eu Eu Eu O", "tags": "11101001101000111110100100000011100101010110010010110101001111001000111022211212212212111122111211121212112121212212112221222121211121221212122111111111111111111111", "positions_angstrom": [[2.518, 5.897, 9.818], [4.357, 2.184, 11.545], [4.405, 0.312, 9.631], [3.048, 6.274, 8.342], [5.863, 5.724, 9.729], [3.704, 4.766, 5.877], [3.866, 1.414, 7.387], [4.48, 0.611, 11.195], [4.393, 3.999, 16.927], [5.513, 8.206, 5.262], [8.401, 6.804, 14.115], [8.765, 9.824, 6.195], [5.03, 0.634, 8.204], [2.208, 0.648, 5.438], [2.257, 9.088, 11.566], [5.831, 10.473, 11.757], [5.622, 7.14, 8.945], [7.704, 9.815, 10.071], [8.657, 1.621, 9.654], [8.962, 6.721, 6.386], [3.639, 4.809, 11.927], [8.94, 5.704, 7.666], [10.147, 10.12, 5.35], [2.5, 6.011, 11.43], [7.987, 1.631, 8.182], [7.657, 6.452, 5.416], [0.04, 3.918, 8.823], [5.44, 9.821, 7.313], [5.764, 9.775, 5.706], [8.961, 4.293, 8.462], [3.34, 10.313, 12.08], [6.675, 9.228, 11.117], [1.066, 1.407, 9.104], [3.611, 1.467, 5.787], [2.461, 5.691, 5.274], [7.359, 7.048, 12.922], [8.666, 0.412, 7.385], [3.27, 9.348, 16.583], [1.766, 6.825, 7.521], [1.007, 10.28, 9.03], [6.324, 6.992, 7.46], [8.095, 4.399, 9.805], [3.099, 3.239, 11.651], [6.371, 1.542, 8.254], [6.106, 6.777, 5.854], [10.134, 9.895, 9.757], [8.414, 3.063, 7.532], [5.112, 5.533, 5.451], [2.077, 9.45, 9.977], [1.471, 6.856, 5.912], [5.879, 8.208, 10.149], [1.034, 9.296, 12.536], [4.819, 0.511, 5.11], [2.375, 2.764, 13.034], [8.879, 8.308, 6.791], [6.43, 4.122, 11.907], [3.632, 4.993, 7.498], [3.628, 3.132, 5.464], [2.932, 7.578, 11.779], [0.027, 2.789, 11.299], [8.964, 0.248, 10.481], [7.268, 8.595, 12.482], [1.202, 9.896, 5.857], [1.726, 8.403, 5.377], [6.982, 5.071, 10.753], [1.096, 9.805, 7.461], [4.09, 7.516, 8.54], [7.354, 10.024, 5.378], [1.178, 5.533, 12.182], [2.301, 3.261, 10.266], [0.749, 2.839, 9.862], [10.402, 6.494, 5.644], [4.09, 9.37, 23.456], [9.346, 9.365, 23.468], [5.236, 0.617, 23.89], [5.743, 7.607, 18.239], [4.609, 6.156, 19.043], [0.31, 2.365, 22.071], [1.503, 0.65, 20.227], [5.562, 5.869, 22.071], [5.232, 4.12, 23.885], [6.868, 7.578, 20.176], [4.085, 5.866, 23.455], [8.092, 2.365, 21.885], [8.681, 10.202, 16.945], [1.427, 0.617, 22.353], [6.866, 4.176, 20.228], [2.863, 9.654, 19.717], [9.584, 9.535, 15.437], [8.293, 5.76, 19.739], [0.313, 9.367, 22.072], [8.087, 5.869, 21.884], [7.229, 9.075, 18.073], [4.689, 9.094, 19.152], [9.75, 9.606, 18.581], [1.422, 7.616, 22.349], [5.548, 4.26, 18.532], [2.448, 2.42, 19.602], [9.495, 7.383, 19.879], [2.796, 0.622, 23.828], [4.568, 7.405, 14.953], [10.489, 7.611, 23.883], [2.804, 5.708, 19.791], [5.232, 7.617, 23.886], [3.841, 0.989, 19.326], [6.998, 5.801, 18.06], [8.05, 0.617, 23.846], [7.896, 6.228, 15.955], [4.087, 2.366, 23.458], [5.823, 6.674, 13.491], [2.835, 5.863, 21.866], [7.252, 0.479, 20.023], [1.423, 4.115, 22.35], [2.841, 9.378, 21.868], [3.95, 3.826, 19.661], [5.567, 9.37, 22.076], [0.422, 2.266, 16.18], [6.271, 7.408, 16.11], [2.792, 4.118, 23.824], [9.344, 2.363, 23.467], [0.307, 5.864, 22.067], [9.323, 1.633, 17.344], [8.047, 7.618, 23.841], [6.678, 4.118, 22.367], [10.489, 4.114, 23.885], [2.09, 9.329, 17.724], [2.84, 2.365, 21.867], [9.04, 0.442, 12.048], [2.793, 7.619, 23.818], [5.301, 2.318, 14.487], [8.273, 9.088, 19.852], [7.064, 4.542, 15.281], [9.341, 5.863, 23.466], [6.945, 0.435, 16.322], [8.046, 4.116, 23.841], [8.096, 9.375, 21.885], [2.592, 4.644, 16.546], [10.493, 0.614, 23.888], [1.953, 7.666, 20.081], [6.682, 0.618, 22.37], [1.094, 4.0, 15.358], [5.566, 2.367, 22.077], [6.677, 7.618, 22.368], [9.406, 4.286, 19.291], [0.414, 7.664, 18.208], [5.32, 4.352, 13.674], [3.247, 9.038, 14.931], [1.468, 0.99, 15.142], [1.825, 2.878, 17.665], [4.088, 7.95, 16.928], [6.646, 2.614, 17.994], [3.61, 5.734, 15.027], [3.555, 0.998, 14.38], [0.31, 3.815, 13.116], [9.459, 6.629, 17.041], [8.328, 2.479, 19.536], [1.546, 4.171, 20.278], [1.95, 5.907, 17.925], [7.745, 6.275, 11.564], [4.067, 0.249, 16.56], [5.686, 0.504, 18.216], [7.291, 2.406, 15.607], [10.285, 0.043, 13.686], [9.513, 2.318, 14.657]]}, "structure_after_r2SCAN": {"cell_angstrom": [10.5, 10.5, 29.0], "elements": "O O O Si O Si O Si O O O Si Si O Si O Si O O Si O O O Si Si O O O Si Si O Si O Si O Si O Si O Si O O Si O Si O O O O Si O O O O O O O O O O Si O Si O Si O O O O O Si O Hf Hf O Hf O O O O O O Hf O Hf Hf O Hf O Hf O O O O O Hf Hf Hf O O Hf O Hf O O O O Hf Hf O O O Hf O O O Hf O O Hf O O O Hf O O O O O O Hf O Hf O O O Hf O O Hf O O Hf O Eu Eu O O O O O O Eu Eu O Eu O O O O Eu Eu Eu O", "tags": "11101001101000111110100100000011100101010110010010110101001111001000111022211212212212111122111211121212112121212212112221222121211121221212122111111111111111111111", "positions_angstrom": [[2.482, 5.905, 9.796], [4.327, 2.164, 11.531], [4.409, 0.296, 9.621], [3.048, 6.274, 8.342], [5.832, 5.714, 9.7], [3.704, 4.766, 5.877], [3.866, 1.414, 7.387], [4.51, 0.601, 11.17], [4.318, 3.913, 16.675], [5.513, 8.206, 5.262], [8.329, 6.74, 14.048], [8.765, 9.824, 6.195], [5.03, 0.634, 8.204], [2.208, 0.648, 5.438], [2.294, 9.048, 11.49], [5.866, 10.476, 11.731], [5.621, 7.142, 8.935], [7.731, 9.815, 10.009], [8.65, 1.644, 9.652], [8.962, 6.721, 6.386], [3.622, 4.804, 11.844], [8.94, 5.704, 7.666], [10.147, 10.12, 5.35], [2.498, 6.012, 11.395], [7.987, 1.631, 8.182], [7.657, 6.452, 5.416], [0.04, 3.918, 8.823], [5.44, 9.821, 7.313], [5.764, 9.775, 5.706], [8.961, 4.293, 8.462], [3.363, 10.268, 12.018], [6.715, 9.236, 11.074], [1.126, 1.402, 9.011], [3.611, 1.467, 5.787], [2.461, 5.691, 5.274], [7.313, 7.04, 12.844], [8.666, 0.412, 7.385], [3.115, 9.278, 16.38], [1.766, 6.825, 7.521], [1.033, 10.279, 9.008], [6.324, 6.992, 7.46], [8.092, 4.389, 9.797], [3.076, 3.242, 11.575], [6.371, 1.542, 8.254], [6.106, 6.777, 5.854], [10.179, 9.955, 9.8], [8.414, 3.063, 7.532], [5.112, 5.533, 5.451], [2.112, 9.418, 9.914], [1.471, 6.856, 5.912], [5.897, 8.208, 10.138], [1.047, 9.233, 12.43], [4.819, 0.511, 5.11], [2.346, 2.804, 12.964], [8.879, 8.308, 6.791], [6.391, 4.088, 11.843], [3.632, 4.993, 7.498], [3.628, 3.132, 5.464], [2.988, 7.56, 11.754], [0.08, 2.667, 11.215], [8.961, 0.276, 10.468], [7.333, 8.6, 12.43], [1.202, 9.896, 5.857], [1.726, 8.403, 5.377], [6.948, 5.052, 10.708], [1.096, 9.805, 7.461], [4.09, 7.516, 8.54], [7.354, 10.024, 5.378], [1.166, 5.563, 12.138], [2.326, 3.263, 10.173], [0.785, 2.807, 9.779], [10.402, 6.494, 5.644], [3.951, 9.233, 23.209], [9.208, 9.228, 23.221], [5.098, 0.48, 23.643], [5.579, 7.488, 18.047], [4.461, 6.023, 18.807], [0.172, 2.228, 21.824], [1.363, 0.534, 19.999], [5.424, 5.732, 21.824], [5.094, 3.982, 23.638], [6.705, 7.434, 19.956], [3.947, 5.729, 23.208], [7.954, 2.228, 21.638], [8.589, 10.069, 16.805], [1.289, 0.48, 22.106], [6.743, 4.064, 19.992], [2.729, 9.536, 19.505], [9.607, 9.243, 15.463], [8.16, 5.646, 19.493], [0.175, 9.23, 21.826], [7.949, 5.731, 21.637], [7.113, 8.927, 17.86], [4.54, 8.953, 18.968], [9.596, 9.564, 18.48], [1.284, 7.478, 22.102], [5.431, 4.143, 18.309], [2.344, 2.294, 19.399], [9.325, 7.28, 19.679], [2.658, 0.484, 23.582], [4.43, 7.366, 14.759], [10.351, 7.474, 23.636], [2.67, 5.576, 19.558], [5.094, 7.48, 23.64], [3.7, 0.844, 19.15], [6.829, 5.681, 17.854], [7.912, 0.48, 23.6], [7.736, 6.118, 15.837], [3.948, 2.229, 23.211], [5.753, 6.714, 13.348], [2.697, 5.726, 21.619], [7.06, 0.323, 19.859], [1.285, 3.978, 22.104], [2.703, 9.241, 21.621], [3.825, 3.702, 19.415], [5.429, 9.233, 21.829], [0.33, 2.202, 16.04], [6.1, 7.282, 15.949], [2.654, 3.981, 23.577], [9.206, 2.225, 23.221], [0.169, 5.727, 21.821], [9.232, 1.51, 17.148], [7.909, 7.48, 23.594], [6.539, 3.98, 22.12], [10.351, 3.977, 23.638], [1.951, 9.263, 17.529], [2.701, 2.228, 21.62], [8.949, 0.445, 12.037], [2.655, 7.482, 23.572], [5.249, 2.204, 14.355], [8.105, 8.952, 19.648], [6.998, 4.452, 15.129], [9.203, 5.726, 23.22], [6.892, 0.242, 16.066], [7.908, 3.979, 23.594], [7.958, 9.238, 21.638], [2.504, 4.552, 16.339], [10.355, 0.477, 23.641], [1.809, 7.527, 19.865], [6.543, 0.481, 22.123], [0.988, 3.931, 15.214], [5.428, 2.23, 21.83], [6.538, 7.481, 22.121], [9.3, 4.197, 19.071], [0.272, 7.572, 17.966], [5.205, 4.28, 13.625], [3.082, 8.959, 14.738], [1.35, 0.901, 15.042], [1.761, 2.779, 17.468], [3.955, 7.9, 16.724], [6.54, 2.505, 17.768], [3.494, 5.694, 14.862], [3.451, 0.944, 14.196], [0.161, 3.826, 13.001], [9.28, 6.358, 16.973], [8.264, 2.332, 19.309], [1.426, 4.035, 20.046], [1.852, 5.798, 17.699], [7.725, 6.253, 11.506], [3.925, 0.168, 16.372], [5.562, 0.394, 17.992], [7.277, 2.261, 15.373], [10.214, -0.148, 13.646], [9.465, 2.228, 14.507]]}, "run_times": ["melt and quench of 2 cells with the learned potential PET-MAD, 64 runs (164 atoms): 2,331 to 5,099 s each on 4 vCPUs (AMD EPYC, Intel Xeon).", "r²SCAN relaxation in VASP, 128 runs (164 atoms): 930 to 4,250 s each on 16 vCPUs (AMD EPYC, Intel Xeon).", "HSE06 single point in VASP, 4 runs (164 atoms): 1,273 to 1,551 s each on 16 vCPUs (AMD EPYC)."]}